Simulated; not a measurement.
{"formula": "MgSc2Te4", "space_group": "Fd-3m", "property": "band gap under pressure", "method": {"name": "r²SCAN+rVV10, from cells of slightly less and more volume with the shape and atoms relaxed, at 0 K", "program": "dft", "known_error": "In our tests of r²SCAN on nine mostly stiff crystals without moments, the gap's dE/d ln V was on average 1.0 eV from the measured one and its dE/dP 7 meV per GPa, though a soft crystal's error per GPa can be many times that."}, "notes": ["The slopes leave out spin–orbit coupling, which can change them.", "The remaining notes are on the crystal's structure and ground state.", "Without spin–orbit coupling, a narrow gap in r²SCAN+rVV10 of a compound of Sb, Te, Hg or Tl can be too wide as well as too narrow.", "With spin–orbit coupling a gap in r²SCAN+rVV10 is usually too narrow, so it needn't be nearer the real one than the gap without."], "values": {"gap_slope_with_pressure_meV_per_GPa": -37.5, "gap_slope_with_log_volume_eV": 1.84, "least_direct_gap_slope_with_log_volume_eV": 1.84, "hydrostatic_bulk_modulus_GPa": 49.1}, "structure": {"origin_choice": 2, "cell": {"a": 12.054}, "sites": [["Mg", "8a", 0.125, 0.125, 0.125], ["Sc", "16d", 0.5, 0.5, 0.5], ["Te", "32e", 0.2573, 0.2573, 0.2573]], "relaxed_in": "r²SCAN+rVV10", "starting_structure": "a calculated one, made by putting other elements into a structure from the Materials Project or the Crystallography Open Database and relaxing it with the learned potential PET-OMat"}, "ground_state": {"method": "r²SCAN+rVV10", "program": "dft", "energy_above_hull_meV_per_atom": 8, "band_gap_eV": 0.74, "band_gap_with_spin_orbit_eV": 0.45, "magnetic_order": "none"}, "notes_on_the_results": {"notes": ["With 2% less and more volume (steps of 0.02 in ln V), and the shape and atoms relaxed, the pressure changes by +1.02 and −0.94 GPa, which is a bulk modulus of 49.1 GPa.", "The r²SCAN+rVV10 gap changes by −38 meV when squeezed and by +36 meV when stretched, so dE/d ln V is 1.84 eV and dE/dP is −37.5 meV per GPa.", "The gap stays direct, so the least direct gap has nearly the same slope."]}, "run_times": {"this_property": ["r²SCAN+rVV10 relaxation in a fixed cell, 3 runs (14 atoms, 5×5×5 k-mesh): from 7 s (1 step) to 16 s (3 steps) on 16 vCPUs (AMD EPYC), summing to 37 s.", "r²SCAN+rVV10 single point with band energies, 4 runs (14 atoms, 4×4×4 k-mesh, bands at 8 k-points): 16 to 18 s each on 4 vCPUs (AMD EPYC), summing to 68 s.", "Together these used 14 vCPU-minutes."]}}